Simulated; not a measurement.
{"formula": "Y3Zn4Si4", "space_group": "Immm", "property": "surface energy and work function", "of": {"face": "(1 1 4)", "termination": "Si, with Si at 0.18 Å and Zn at 0.35 Å beneath it as cut"}, "method": {"name": "r²SCAN on a slab", "program": "dft", "known_error": "In our r²SCAN tests, work functions were 0.2 eV too low on average and up to 0.7 (37 faces of 16 crystals), and five elements' mean surface energies within 21% of measurement; compounds' are untested."}, "notes": ["The surface stress is rough: in our test on one face of a metal, it went from 0.8 to 1.9 N/m with the mesh and the thickness.", "The cut breaks 12.9 Y–Si (3.09 to 3.10 Å), 12.9 Y–Zn (3.06 to 3.31 Å), 7.7 Zn–Si (2.34 to 2.51 Å) and 2.6 Zn–Zn (2.87 Å) bonds per nm², for the two new faces together.", "The slab is bare and stoichiometric. A learned potential (PET-OMat) chose its cut and starting positions, from which r²SCAN relaxed it. A reconstruction may have been missed, and no other thickness was tried."], "structure": {"cell": {"a": 4.044, "b": 4.077, "c": 24.423}, "sites": [["Y", "2a", 0, 0, 0], ["Y", "4j", 0.5, 0, 0.3567], ["Zn", "4i", 0, 0, 0.2503], ["Zn", "4j", 0.5, 0, 0.0943], ["Si", "4i", 0, 0, 0.4524], ["Si", "4j", 0.5, 0, 0.1898]], "relaxed_in": "r²SCAN", "starting_structure": "a calculated one from the Open Quantum Materials Database", "slab": {"atoms": 44, "thickness_A": 10.4, "surface_cell": {"a": 5.74, "b": 13.79, "gamma": 78.2}}}, "values": {"surface_energy_J_per_m2": 1.12, "work_function_eV": 4.11, "tensile_surface_stress_averaged_over_directions_N_per_m": 1.7, "outer_atoms_move_out_from_slab_middle_A": {"Si": -0.04}}, "ground_state": {"method": "r²SCAN", "program": "dft", "energy_above_hull_meV_per_atom": 7, "magnetic_order": "none"}, "run_times": {"this_property": ["The learned potential PET-OMat, first guess at the structure, which DFT may not use (11 atoms): 11 s on 4 vCPUs (AMD EPYC).", "The learned potential PET-OMat, screening and relaxations of candidate slabs, 3 runs (at most 112 atoms): from 30 s (1 face) to 4.7 min (14 faces) on 16 vCPUs, summing to 5.9 min.", "r²SCAN relaxation in a fixed cell, 3 runs (cell with vacuum): from 49 s (44 atoms, 21 k-points, 5 steps) to 67 s (66 atoms, 18 k-points, 5 steps) on 16 vCPUs, summing to 3.0 min.", "r²SCAN single point, 6 runs: from 39 s (11 atoms, 1,000 k-points) to 71 s (44 atoms, 40 k-points, cell with vacuum) on 16 vCPUs, summing to 5.4 min.", "Together these used 3.8 vCPU-hours.", "These runs were for 3 cuts of its faces together."]}}